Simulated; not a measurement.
{"formula": "Cs(C4H8O)(C8O2N2Cl2)·H2O", "space_group": "P-1", "property": "a calculation that gave no result", "of": {"calculation": "the study of a defect", "settings": {"put": "vacancy", "on": "N", "light": true}}, "method": {"name": "the study of a defect, for the crystal as relaxed in r²SCAN+rVV10", "program": "VASP 6.6.1"}, "caution": "The crystal's structure or ground state is in some doubt; see the notes after the results.", "structure": {"cell": {"a": 5.947, "b": 10.595, "c": 12.365, "alpha": 108.86, "beta": 92.58, "gamma": 90.78}, "sites": [["Cs", "2i", 0.252, 0.4687, 0.1254], ["C", "2i", 0.2289, 0.0425, 0.9828], ["C", "2i", 0.21, 0.6124, 0.4448], ["C", "2i", 0.2315, 0.9269, 0.879], ["C", "2i", 0.2453, 0.014, 0.0899], ["C", "2i", 0.2417, 0.7995, 0.8825], ["C", "2i", 0.2551, 0.1266, 0.1902], ["C", "2i", 0.2566, 0.8848, 0.0939], ["C", "2i", 0.2579, 0.1625, 0.5456], ["C", "2i", 0.2572, 0.7701, 0.9903], ["C", "2i", 0.2702, 0.8605, 0.1998], ["C", "2i", 0.3885, 0.7226, 0.4922], ["C", "2i", 0.4221, 0.2792, 0.5841], ["O", "2i", 0.1841, 0.3475, 0.8607], ["O", "2i", 0.2158, 0.159, 0.9807], ["O", "2i", 0.275, 0.6546, -0.0076], ["O", "2i", 0.4001, 0.3721, 0.6725], ["N", "2i", 0.2614, 0.2211, 0.2703], ["N", "2i", 0.2791, 0.8421, 0.2872], ["H", "2i", 0.088, 0.6164, 0.5091], ["H", "2i", 0.1178, 0.624, 0.3703], ["H", "2i", 0.1207, 0.1752, 0.6034], ["H", "2i", 0.1917, 0.1493, 0.4585], ["H", "2i", 0.2015, 0.2588, 0.8657], ["H", "2i", 0.2504, 0.3475, 0.7899], ["H", "2i", 0.2836, 0.5138, 0.4195], ["H", "2i", 0.3147, 0.8211, 0.5125], ["H", "2i", 0.3474, 0.0718, 0.5418], ["H", "2i", 0.4664, 0.7203, 0.5736], ["Cl", "2i", 0.2265, 0.9627, 0.7536], ["Cl", "2i", 0.2422, 0.6634, 0.7618]], "relaxed_in": "r²SCAN+rVV10", "starting_structure": "a measured one from the Crystallography Open Database"}, "ground_state": {"method": "r²SCAN+rVV10", "program": "our DFT code", "energy_above_hull_meV_per_atom": 339, "magnetic_order": "none"}, "notes_on_the_results": {"notes": ["Its levels aren't settled, since at a charge of +3 a run didn't finish or didn't settle.", "The remaining notes are on the crystal's structure and ground state.", "At its size, the gap in r²SCAN+rVV10 is typically 20 to 40% too narrow, by our tests, and can be under half the real one."]}, "run_times": {"this_calculation": ["Our DFT code, r²SCAN single point, 2 runs (62 atoms): 10 s (16 k-points) and 26 s (60 k-points) on 16 vCPUs (AMD EPYC).", "Our DFT code, r²SCAN single point with band energies, 2 runs (62 atoms, 36 k-points): 38 s (bands at 58 k-points) and 1.7 min (bands at 112 k-points) on 16 vCPUs.", "Our DFT code, HSE06 single point with band energies (62 atoms, 12 k-points, bands at 3 k-points): 3.9 min on 32 vCPUs (Intel Xeon).", "Our DFT code, r²SCAN single point with band energies (62 atoms, 30 k-points, bands at 4 k-points): 26 s on 16 vCPUs (Intel Xeon).", "Our DFT code, r²SCAN DFPT permittivity and Born charges with their ground state (62 atoms, 12 k-points): 6.7 min on 16 vCPUs (AMD EPYC).", "Our DFT code, r²SCAN DFPT Γ-point phonons with their ground state (62 atoms, 12 k-points): 5.0 min on 16 vCPUs (Intel Xeon).", "pydefect, finite-size charge corrections, 2 runs: 2 to 3 s each on 4 vCPUs."]}}